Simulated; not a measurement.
{"formula": "Cs4CeF7", "space_group": "C2/m", "property": "orbital make-up of the electronic states", "method": {"name": "r²SCAN+U (U = 1 eV on Ce), with Löwdin's projections of the states", "program": "dft", "known_error": "We haven't tested it with a U on an f shell, and without a U another choice of orbitals often changes a share by 10 to 60% of itself, and typically moves a centre by 0.1 eV, or by 0.3 for an early metal's d and 0.7 for a metal's p."}, "notes": ["The DFT code projects the states on free atoms' orbitals, made orthogonal by Löwdin's method, and our own script averages over energy, so counts and shares are approximate.", "A shell's centre is the mean energy of the middle 80% of its filled states, over all its element's atoms, and its marks are the means around their 10% and 90% points. Its count includes its share of the bonds, so a formally empty shell has one too.", "What a shell has below the lowest energy that is counted, as in the 2s bands of N, O and F, is left out, so its count can be short.", "Energies are from the valence-band top, and states are counted down to −12 eV, or −17 for Cs 5p. A shell may have gaps between its marks, so its centre is a mean and needn't be a level. Weight in a distant band can pull a mark far out, and the centre too.", "The U lowers the filled states of the shell that it acts on and raises the empty ones, so these figures depend on its size.", "The shares of the highest filled and the lowest empty state are means over any states that are degenerate with them. Those within 0.3 eV can differ, since a flatter band nearby can outweigh that state.", "The rest of the states lies in shells that aren't named, such as most elements' outer s, or in no orbital, as between the atoms. At the lowest empty state it is so large that the named shells are a poor description. Most metals' empty p shells aren't projected on, so their neighbours' counts and shares take in part of that weight.", "The empty d shell of Cs isn't projected on, so the other atoms' shares take in part of that weight.", "The d shell of Ce is wide enough to take in part of the neighbours' states, so its weight in the filled states can be too high.", "These states are calculated without spin–orbit coupling, which would split Ce 4f and Cs 5p.", "The remaining notes are on the crystal's structure and ground state.", "In our tests on UO₂, CeO₂ and CeF₃, the gap in r²SCAN+U was about 1 to 3 eV too narrow (against the measured gaps in Chen and Kaltsoyannis, J. Phys. Chem. C 126, 11426, 2022; Lukens et al., Chemical Science, 2023; and Itoh et al., Journal of Luminescence, 2009).", "r²SCAN+U can choose the wrong magnetic order, or give one to a crystal that really has none."], "caution": "The crystal's structure or ground state is in some doubt; see the notes after the results.", "structure": {"cell": {"a": 14.724, "b": 4.708, "c": 11.22, "beta": 123.55}, "sites": [["Cs", "4i", 0.2767, 0, 0.66], ["Cs", "4i", 0.4242, 0, 0.2701], ["Ce", "2a", 0, 0, 0], ["F", "2b", 0, 0.5, 0], ["F", "4i", 0.0245, 0, 0.2198], ["F", "4i", 0.1839, 0, 0.1171], ["F", "4i", 0.3599, 0, 0.4742]], "relaxed_in": "r²SCAN+U (U = 1 eV on Ce)", "starting_structure": "a calculated one from the Alexandria database"}, "values": {"filled_shells": {"Cs 5p": {"electrons_per_atom": 5.9, "centre_eV": -8.93, "lower_mark_eV": -9.3, "upper_mark_eV": -8.2}, "Ce 5d": {"electrons_per_atom": 1.0, "centre_eV": -5.93, "lower_mark_eV": -7.9, "upper_mark_eV": -5.1}, "Ce 4f": {"electrons_per_atom": 1.2, "centre_eV": -0.47, "lower_mark_eV": -4.9, "upper_mark_eV": 0.0}, "F 2p": {"electrons_per_atom": 5.7, "centre_eV": -4.78, "lower_mark_eV": -6.2, "upper_mark_eV": -3.6}}, "shares_within_0.3_eV_of_the_valence_band_top_percent": {"Ce 4f": 100}, "shares_within_0.3_eV_of_the_conduction_band_bottom_percent": {"Ce 4f": 93, "F 2p": 3, "the rest": 5}, "shares_of_the_highest_filled_state_percent": {"Ce 4f": 100}, "shares_of_the_lowest_empty_state_percent": {"Ce 5d": 1, "F 2p": 1, "the rest": 99}, "other_spins_edge_below_the_valence_band_top_eV": 3.5, "other_spins_edge_above_the_conduction_band_bottom_eV": 0.01, "top_and_bottom_have_opposite_spins": false}, "ground_state": {"method": "r²SCAN+U", "program": "dft", "energy_above_hull_meV_per_atom": 63, "magnetic_order": "ferromagnetic", "kind_of_order_is_decided_in_this_method": false}, "notes_on_the_results": {"notes": ["The highest energy at which Cs 5p holds most of the states is −8.42 eV, and the next band begins 1.05 eV above that.", "The remaining notes are on the crystal's structure and ground state.", "Started from a learned potential's guess instead, DFT relaxes the crystal into another form, with space group C2/m and 25.11 Å³ per atom, which is 3 meV per atom lower.", "The magnetic order is undecided, since the lowest states are too close to rank with confidence.", "The electrons with a U may settle in several states, and this is the lowest that a search found in this cell."]}, "run_times": {"this_property": ["r²SCAN+U single point with density of states (12 atoms, 6×6×6 k-mesh, 13×13×13 k-mesh for the density of states, spin-polarised): 4.2 min on 16 vCPUs (Intel Xeon)."]}}